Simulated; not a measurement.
{"formula": "VTeSe", "space_group": "C2/m", "property": "one free layer's structure and bands, and the energy to peel it off the crystal", "method": {"name": "r²SCAN+rVV10", "program": "dft", "known_error": "Layers with moments or a Hubbard U are all but untested against measurement, and in our tests of r²SCAN+rVV10 on others its exfoliation energies lay within the wide scatter of measurements for three crystals and 35% under the one measurement for a fourth, and of gapless layers only graphene has been compared, whose work function it put 0.3 eV too low."}, "notes": ["The layer's values leave out spin–orbit coupling.", "The free layer keeps the order of spins that it has within the crystal, though the crystal as a whole is antiferromagnetic, and no other was tried.", "r²SCAN can give a metal moments that the real one lacks, so the layer's may be false, and so may the bands that it has with them.", "The shortest contact between the crystal's layers is Se–Se.", "The layer was relaxed with about 14 Å of vacuum between its images, keeping its symmetry, and wasn't tested for distortions or unstable vibrations. Its cell is converged to about 0.3% by its stress, with any steps made between relaxations in fixed cells.", "The space group and the ground state are the bulk crystal's, as are the sizes of the errors in the later notes, though their warnings about the method hold for the layer too.", "The remaining notes are on the crystal's structure and ground state.", "Without a U, r²SCAN+rVV10 can turn an insulating sulfide or selenide with moments into a metal, as r²SCAN did GaV₄S₈ in our tests, though most such metals had no gap in HSE06 either.", "r²SCAN+rVV10 can give a metal moments that are too large, or that the real one lacks, and can choose the wrong order."], "caution": "Some of these results are doubtful; see the notes after them.", "values": {"exfoliation_energy_meV_per_Å2": 20.4, "exfoliation_energy_meV_per_atom": 74, "exfoliation_energy_from_a_better_stacking_meV_per_Å2": 23.1, "layer_band_gap_eV": 0.0, "layer_states_at_fermi_level_per_eV_per_atom": 0.31, "layer_work_function_eV": 5.25, "layer_magnetic_order": "ferromagnetic", "layer_net_moment_μB_per_formula_unit": 1.37, "layer_thickness_between_outermost_nuclei_Å": 3.28, "layer_strain_when_freed_percent": {"least": -1.1, "greatest": -0.3}, "layer_spacing_in_the_crystal_Å": 6.52, "shortest_contact_between_layers_Å": 3.87}, "structure": {"free_layer": {"layer_group_in_its_standard_setting": "p2_1/m11", "cell": {"a": 3.346, "b": 6.428, "gamma": 90.0}, "columns": ["element", "x", "y", "height_Å", "moment_within_its_sphere_μB"], "atoms": [["V", 0.25, 0.7945, -0.072, 1.43], ["V", 0.75, 0.2055, 0.072, 1.43], ["Te", 0.25, 0.4307, -1.597, -0.13], ["Te", 0.75, 0.5693, 1.597, -0.13], ["Se", 0.75, 0.9272, -1.639, -0.11], ["Se", 0.25, 0.0728, 1.639, -0.11]], "relaxed_in": "r²SCAN+rVV10"}, "bulk_crystal": {"cell": {"a": 13.245, "b": 3.385, "c": 6.449, "beta": 99.97}, "sites": [["V", "4i", 0.2452, 0, 0.2948], ["Te", "4i", 0.1314, 0, 0.8892], ["Se", "4i", 0.3753, 0, 0.6187]], "relaxed_in": "r²SCAN+rVV10", "starting_structure": "a calculated one from the Alexandria database"}}, "ground_state": {"method": "r²SCAN+rVV10", "program": "dft", "energy_above_hull_meV_per_atom": 76, "magnetic_order": "antiferromagnetic", "kind_of_order_is_decided_in_this_method": false}, "notes_on_the_results": {"notes": ["By an estimate from runs of rigid layers, the crystal would gain 2.7 meV/Å² by sliding its layers to another stacking.", "The remaining notes are on the crystal's structure and ground state.", "The magnetic order is undecided, since the lowest states are too close to rank with confidence."]}, "run_times": {"this_property": ["r²SCAN+rVV10 single point, 11 runs (spin-polarised): from 13 s (6 atoms, 144 k-points, cell with vacuum) to 2.9 min (12 atoms, 720 k-points) on 16 vCPUs (AMD EPYC), summing to 17 min.", "r²SCAN+rVV10 relaxation in a fixed cell, 4 runs (6 atoms, 144 k-points, spin-polarised, cell with vacuum): from 15 s to 26 s (both of those: 4 steps) on 16 vCPUs (AMD EPYC), summing to 78 s.", "r²SCAN+rVV10 single point with band energies (6 atoms, 153 k-points, bands at 172 k-points, spin-polarised, cell with vacuum): 25 s on 16 vCPUs (AMD EPYC).", "Together these used 5.1 vCPU-hours."]}}